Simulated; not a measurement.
{"formula": "RbTl2USe4", "space_group": "P2/m", "property": "altermagnetism and spin splitting", "method": {"name": "r²SCAN+rVV10", "program": "dft", "known_error": "Its classing of a given order agreed with a second analysis for all 137 antiferromagnets in our tests, so it is as sure as the calculated order and structure."}, "notes": ["The values leave out spin–orbit coupling.", "The remaining notes are on the crystal's structure and ground state.", "A partly filled 5f shell has several states in r²SCAN, and a calculation can end in one that is up to 0.1 eV per atom above the lowest, with another gap and another ranking of the magnetic orders.", "The moments on uranium are the spins alone, without the orbital moment, which opposes the spin and is usually as large or larger. The real moments on uranium, and their order, may be quite different, or they may vanish.", "r²SCAN puts the filled 5f levels of uranium too high and the empty ones too low, so the real gap may be much wider than r²SCAN's.", "The ground state's two gaps alone don't show whether spin–orbit coupling has inverted the bands.", "With spin–orbit coupling a gap in r²SCAN+rVV10 is usually too narrow, unless the bands are inverted, so it needn't be nearer the real one than the gap without.", "r²SCAN+rVV10 can choose the wrong magnetic order, or give one to a crystal that really has none."], "structure": {"cell": {"a": 7.83, "b": 4.29, "c": 7.993, "beta": 108.74}, "sites": [["Rb", "1a", 0, 0, 0], ["Tl", "1e", 0.5, 0.5, 0], ["Tl", "1g", 0.5, 0, 0.5], ["U", "1f", 0, 0.5, 0.5], ["Se", "2m", 0.212, 0, 0.7018], ["Se", "2n", 0.2181, 0.5, 0.3031]], "relaxed_in": "r²SCAN+rVV10", "starting_structure": "a calculated one from the Alexandria database"}, "values": {"is_altermagnet": false, "largest_spin_moment_within_a_sphere_μB": 1.44}, "ground_state": {"method": "r²SCAN+rVV10", "program": "dft", "energy_above_hull_meV_per_atom": 66, "magnetic_order": "antiferromagnetic"}, "notes_on_the_results": {"notes": ["In the calculated order, spins are opposed in all of the U–U pairs at 4.29 Å. The real crystal's pattern can be another.", "It isn't an altermagnet, since a translation takes one spin's atoms to the other's, which makes the two spins' bands the same at every k-point. None of the orders that were searched is one."]}}